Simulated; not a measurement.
{"formula": "BaGa2Ge2O8", "space_group": "P2_1/c", "property": "the electronic and static permittivities, Born charges and optical vibrations at Γ", "method": {"name": "the dielectric response, starting from the crystal as relaxed in r²SCAN+D4", "program": "our DFT code", "run_in": "r²SCAN+D4", "as_run": ["Our DFT code calculated the response to a field by perturbation theory in r²SCAN, and the vibrations at Γ from displacements in r²SCAN+D4, for the relaxed crystal."], "by_quantity": ["birefringence: r²SCAN, of the electrons alone, at long wavelengths; in size", "electronic permittivity: r²SCAN", "refractive index: r²SCAN, of the electrons alone, at long wavelengths"], "in_general": "Perturbation theory gives the electronic permittivity and, except in most magnets, the Born charges. Where it can't take the ground state's functional, another stands in. Harmonic vibrations give the ions' part. Against measurements, r²SCAN's electronic permittivity was typically 5% off (HSE06's 2%), at worst 31% high or 66% low, and the top frequency 3%. Across 120 crystals, r²SCAN's static permittivity was typically 4% off below 20, and 21% above. Our DFT code gives the electrons' response and force constants. A repeat uses VASP. Our own scripts take slopes where runs give only forces or Berry phases, impose symmetry and sum rules, find the modes, and apply Gonze and Lee's formulas."}, "notes": ["Our DFT code calculated the response to a field by perturbation theory in r²SCAN, and the vibrations at Γ from displacements in r²SCAN+D4, for the relaxed crystal."], "values": {"electronic_permittivity": "2.89 (in r²SCAN)", "static_permittivity": 7.1, "refractive_index": "1.701 (in r²SCAN)", "birefringence": "0.023 (in r²SCAN)", "lowest_optical_vibration_at_Γ_in_cm⁻¹": 52, "highest_vibration_at_Γ_without_the_longitudinal_shift_in_cm⁻¹": 885, "highest_vibration_at_Γ_with_the_longitudinal_shift_in_cm⁻¹": 901}, "structure": {"cell": {"a": 8.794, "b": 9.92, "c": 9.287, "beta": 90.28}, "sites": [["Ba", "4e", 0.25, 0.089, 0.1122], ["Ga", "4e", 0.0725, 0.6924, 0.0598], ["Ga", "4e", 0.432, 0.0791, 0.7312], ["Ge", "4e", 0.0633, 0.0827, 0.7375], ["Ge", "4e", 0.4377, 0.6966, 0.0632], ["O", "4e", 0.003, 0.079, 0.3009], ["O", "4e", 0.0605, 0.6326, 0.6243], ["O", "4e", 0.0645, 0.1902, 0.5899], ["O", "4e", 0.2444, 0.0893, 0.8173], ["O", "4e", 0.2611, 0.6437, 0.0014], ["O", "4e", 0.4278, 0.1886, 0.5747], ["O", "4e", 0.4401, 0.6351, 0.6218], ["O", "4e", 0.4964, 0.0916, 0.2972]], "relaxed_in": "r²SCAN+D4", "starting_structure": "a measured one from the Crystallography Open Database"}, "notes_on_the_results": {"notes": ["Electronic permittivity ε∞, with the ions held: 2.93 along b, and from 2.85 to 2.91 in the plane of a and c, with a mean of 2.89. Well below the gap and above the vibrations, the mean gives a refractive index of 1.701, and the birefringence is 0.023.", "Born charges in e, as means over directions, with their range over an element's sites: Ba +2.72, Ga +2.75 to +2.80, Ge +3.12 to +3.17, O −1.87 to −1.71.", "Static permittivity, with the ions free and the cell held: 7.07 along b, and from 7.12 to 7.18 in the plane of a and c, with a mean of 7.12. Of the 4.23 that the ions add to the mean, 0.33 comes from the vibration at 105 cm⁻¹ (kinetic energy 54% Ba, 17% Ge, 15% Ga and 14% O). The lowest vibration that adds 0.1 or more is at 52 cm⁻¹ (39% O, 28% Ge and 27% Ga), and adds 0.20. The polar vibrations' mean frequency, weighted by what each adds and taken over inverse squares, is 133 cm⁻¹.", "Optical vibrations at Γ, without the longitudinal shift, run from 52 to 885 cm⁻¹, and number 153. The lowest one's kinetic energy is 39% O, 28% Ge and 27% Ga, and the highest one's 91% O. With the field that a long polar wave brings, the highest frequency in any direction is 901 cm⁻¹."]}, "run_times": {"this_calculation": ["Our DFT code, r²SCAN+D4 finite-difference Γ-point phonons with their ground state (52 atoms, 16 k-points): 14 min on 16 vCPUs (AMD EPYC).", "Our DFT code, r²SCAN DFPT permittivity and Born charges with their ground state (52 atoms, 16 k-points, further k-points of its own for the field's response): 60 s on 16 vCPUs (AMD EPYC).", "Together these used 4.0 vCPU-hours."]}}